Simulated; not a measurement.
{"formula": "Cr3GaCN", "space_group": "P-3m1", "property": "orbital make-up of the electronic states", "method": {"name": "r²SCAN, with Löwdin's projections of the states", "program": "our DFT code", "known_error": "In our tests on 61 crystals, our DFT code and VASP agreed within 0.05 eV on a centre and 1 point on a share nine times in ten, but another choice of orbitals often changes a share by 10 to 60% of itself, and typically moves a centre by 0.1 eV, or by 0.3 for an early metal's d and 0.7 for a metal's p."}, "notes": ["Our DFT code projects the states on free atoms' orbitals, made orthogonal by Löwdin's method, and our own script averages over energy, so counts and shares are approximate.", "A shell's centre is the mean energy of the middle 80% of its filled states, over all its element's atoms, and its marks are the means around their 10% and 90% points. Its count includes its share of the bonds, so a formally empty shell has one too.", "What a shell has below the lowest energy that is counted, as in the 2s bands of N, O and F, is left out, so its count can be short.", "Energies are from the Fermi level, and states are counted down to −12 eV, or −17 for Ga 4s. A shell may have gaps between its marks, so its centre is a mean and needn't be a level. Weight in a distant band can pull a mark far out, and the centre too.", "Densities of states are of both spins, and are converged to about 5%, except beside narrow peaks and in dips. Those at the Fermi level are averaged over about 0.1 eV, so beside a steep edge they take in its tail.", "The rest of the states lies in shells that aren't named, such as most elements' outer s, or in no orbital, as between the atoms. Most metals' empty p shells aren't projected on, so their neighbours' counts and shares take in part of that weight.", "The remaining notes are on the crystal's structure and ground state.", "r²SCAN can give a metal moments that are too large, or that the real one lacks, and can choose the wrong order."], "caution": "The crystal's structure or ground state is in some doubt; see the notes after the results.", "structure": {"cell": {"a": 2.905, "c": 17.666}, "sites": [["Cr", "1a", 0, 0, 0], ["Cr", "1b", 0, 0, 0.5], ["Cr", "2d", "1/3", "2/3", 0.1301], ["Cr", "2d", "1/3", "2/3", 0.3661], ["Ga", "2c", 0, 0, 0.2468], ["C", "2d", "1/3", "2/3", 0.93], ["N", "2d", "1/3", "2/3", 0.5694]], "relaxed_in": "r²SCAN", "starting_structure": "a calculated one from the Open Quantum Materials Database"}, "values": {"filled_shells": {"Cr 3d": {"electrons_per_atom": 4.8, "centre_eV": -2.89, "lower_mark_eV": -6.3, "upper_mark_eV": -0.7}, "Ga 4s": {"electrons_per_atom": 1.1, "centre_eV": -6.82, "lower_mark_eV": -10.0, "upper_mark_eV": -3.1}, "Ga 4p": {"electrons_per_atom": 2.2, "centre_eV": -3.75, "lower_mark_eV": -8.3, "upper_mark_eV": -1.3}, "C 2p": {"electrons_per_atom": 3.2, "centre_eV": -4.41, "lower_mark_eV": -6.3, "upper_mark_eV": -1.8}, "N 2p": {"electrons_per_atom": 4.2, "centre_eV": -5.67, "lower_mark_eV": -7.5, "upper_mark_eV": -2.5}}, "states_at_the_fermi_level_per_eV_per_atom": 0.44, "mean_states_per_eV_per_atom_in_ranges_from_the_fermi_level": {"−1.5 to 0 eV": 0.51, "−0.3 to 0 eV": 0.43, "0 to 0.3 eV": 0.41, "0 to 1.5 eV": 0.51}, "shares_at_the_fermi_level_percent": {"Cr 3d": 81, "C 2p": 8, "Ga 4p": 5, "N 2p": 2, "Ga 4s": 1, "the rest": 2}, "states_at_the_fermi_level_per_eV_per_atom_of_its_element": {"Cr 3d": 0.71, "Ga 4s": 0.033, "Ga 4p": 0.13, "C 2p": 0.22, "N 2p": 0.044}}, "ground_state": {"method": "r²SCAN", "program": "our DFT code", "energy_above_hull_meV_per_atom": 36, "magnetic_order": "antiferromagnetic"}, "notes_on_the_results": {"notes": ["Within 1.5 eV of the Fermi level the density of states, per eV and atom and averaged over about 0.1 eV, is highest (0.86) at the lower end of that range. Within 1.5 eV of the Fermi level it is lowest (0.27) at −0.75 eV.", "The remaining notes are on the crystal's structure and ground state.", "In its magnetic order, a distortion strains the crystal by up to 2.1% and shifts atoms by up to 0.10 Å, which is averaged out in the structure that is given."]}, "run_times": {"this_property": ["Our DFT code, r²SCAN single point with density of states (24 atoms, 252 k-points, 1,144-point k-mesh for the density of states, spin-polarised): 94 s on 16 vCPUs (AMD EPYC)."]}}